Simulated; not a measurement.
{"material": "amorphous Hf₈₀Al₂₀ oxide", "nominal_atomic_percent": {"Al": 6.9, "Hf": 27.59, "O": 65.52}, "how_its_cells_were_made": "The learned potential PET-MAD-S 1.6 cooled 6 melts of about 100 atoms (starting temperature 4100 to 4400 K) at 90 to 98 K/ps, with its pressure corrected to DFT's, to 45% of their starting temperature, and then to 300 K in a few ps. VASP, in r²SCAN+rVV10 without spin, then relaxed each glass's atoms and volume at 0 K. Springs kept the hot anions from pairing. So fast a quench leaves more disorder than a real glass has, and the composition may really crystallise or unmix.", "cells": 6, "density": {"method": "The volume that VASP's r²SCAN+rVV10 gave after the learned potential's quench.", "known_error": "It was 4% from the measured density (root mean square) in 45 oxide glasses and dense films.", "g_per_cm3": 8.52}, "thermal_conductivity": {"method": "Calculated by the harmonic theory of Allen and Feldman, in r²SCAN+rVV10 without spin, by our plane-wave PAW DFT code. That relaxed each cell's atoms again at its volume, to 0.003 eV/Å, and found its force constants by perturbation theory, at 500 eV and Γ. They were interpolated to 4×4×4 wavevectors, with the long-ranged forces of the Born charges. A mode's diffusivity sums its couplings to the others by the heat flux, and we gave that sum's delta function a Gaussian's standard deviation of 1.2 to 1.3 meV, which is four spacings of the lower half of the modes. The modes have Bose–Einstein statistics, and the structure is frozen at every temperature. Anharmonicity, the long free paths of sound waves, any electrons' heat and a film's interfaces are left out.", "known_error": "It usually reads low, and it failed its check on films. For about 55 bulk oxide glasses at room temperature, it gave a median 0.8 of the measured value, and 0.65 to 1.1 for eight in ten. About a quarter of those were measured as diffusivities, which we multiplied by our own heat capacities. For 19 oxide and nitride films the median was 0.8 too, but that range was 0.5 to 1.6, and it predicted the changes between one laboratory's films no better than assuming none. In–Zn and In–Ga–Zn oxides read 0.45 to 0.75, and no oxide of Hf or Zr could be checked. Other temperatures are nearly unchecked, and the cold values can be much lower still, as Si₃N₄'s was at 100 K.", "numerical_tests": "In tests on three to fourteen oxide cells each, other k-points, a higher cutoff or HSE06 moved the value at 300 K by under 2%. Twice the atoms moved Al₂O₃'s by 2%, and SiO₂'s by −1 ± 8%. VASP's force constants, with our own sum, agreed within 3% in two cells.", "cautions": ["Some of these results are doubtful; see the notes after them."], "at_300_k_w_per_m_k": 0.852, "its_standard_error_over_the_cells": 0.02, "by_cell_at_300_k_w_per_m_k": {"1": 0.826, "2": 0.905, "3": 0.853, "4": 0.89, "5": 0.811, "6": 0.825}, "thermal_diffusivity_at_300_k_mm2_per_s": 0.334, "by_temperature_w_per_m_k": {"100 K": 0.39, "150 K": 0.553, "200 K": 0.683, "250 K": 0.78, "300 K": 0.852, "400 K": 0.942, "500 K": 0.994, "600 K": 1.02}, "notes_on_the_results": {"cautions": ["In cell 2, the Bragg reflections are near or over our limit for a glass, so there may be some crystalline order."]}}, "minimum_thermal_conductivity": {"method": "Cahill and Pohl's formula, for comparison, with the speeds of sound from Voigt's averages of VASP's r²SCAN+rVV10 elastic constants. For those a learned potential proposed how the ions follow a strain.", "known_error": "For about 75 oxides and nitrides, the value at 300 K was a median 1.0 times the measured one, and 0.7 to 1.6 for eight in ten. Such cells' Young's moduli average about a fifth under the measured ones, so the speeds are probably a tenth low.", "longitudinal_and_transverse_speeds_km_per_s": [5.0, 2.65], "at_300_k_w_per_m_k": 0.98, "at_high_temperature_w_per_m_k": 1.1}, "thermodynamics": {"method": "Our harmonic sums over the same r²SCAN+rVV10 modes of our DFT code, at constant volume.", "known_error": "They weren't checked against measurements. They leave out anharmonicity, expansion, the glass transition and the configurational entropy.", "heat_capacity_j_per_g_k": {"100 K": 0.12, "150 K": 0.181, "200 K": 0.232, "250 K": 0.27, "300 K": 0.299, "400 K": 0.337, "500 K": 0.358, "600 K": 0.371}, "vibrational_entropy_at_300_k_j_per_k_and_mole_of_atoms": 19.0, "zero_point_energy_mev_per_atom": 71.5}, "vibrations": {"method": "Our sums over the same harmonic r²SCAN+rVV10 modes and Allen–Feldman diffusivities of our DFT code, with the cells pooled. A participation ratio is 1 where all atoms share a mode's energy equally.", "known_error": "They weren't checked against measurements. In four cells of various glasses, VASP's wavenumbers agreed within about 5 cm⁻¹ (root mean square). So small a cell describes the lowest band poorly, and overstates a localised mode's participation ratio.", "columns": ["per cent of the modes", "their mean diffusivity in mm²/s", "per cent of the conductivity at 300 K", "their mean participation ratio at Γ", "per cent of the infrared intensity at Γ, by the Born charges of every cell"], "by_wavenumber_per_cm": {"0 to 50": [1.4, 0.86, 5.0, 0.17, 0.1], "50 to 100": [7.5, 0.463, 14.0, 0.21, 0.8], "100 to 150": [9.4, 0.369, 13.7, 0.24, 1.3], "150 to 200": [8.3, 0.325, 10.3, 0.3, 3.0], "200 to 250": [7.2, 0.264, 7.0, 0.36, 5.4], "250 to 300": [6.7, 0.283, 6.6, 0.37, 9.9], "300 to 350": [7.0, 0.312, 7.3, 0.36, 12.5], "350 to 400": [6.7, 0.318, 6.6, 0.36, 11.8], "400 to 450": [7.1, 0.313, 6.5, 0.35, 11.8], "450 to 500": [7.2, 0.322, 6.2, 0.35, 10.3], "500 to 550": [6.6, 0.298, 4.8, 0.32, 9.1], "550 to 600": [6.0, 0.279, 3.7, 0.31, 7.1], "600 to 650": [4.5, 0.31, 2.8, 0.29, 5.3], "650 to 700": [3.6, 0.324, 2.1, 0.3, 2.6], "700 to 750": [3.9, 0.275, 1.8, 0.26, 3.1], "750 to 800": [3.3, 0.215, 1.0, 0.2, 2.2], "800 to 850": [2.3, 0.143, 0.4, 0.11, 1.8], "850 to 900": [0.8, 0.139, 0.1, 0.07, 1.4], "900 to 950": [0.4, 0.055, 0.0, 0.03, 0.5]}}, "dielectric_response": {"method": "Perturbation theory in r²SCAN+rVV10 by our DFT code, on a shifted 2×2×2 mesh, with the ions' part from the harmonic modes at Γ. One soft mode can dominate that part in a cell, so these are medians over every cell.", "known_error": "These weren't themselves checked against measurements. In 356 oxide cells both constants were a median 2% above those of a method in VASP, whose static constant erred by about 25% against measured oxides. That one was 1.6 to 1.8 times too high for five of nine films with much La or Zr, and only 0.4 to 0.6 of the four highest measured constants, those of Nb₂O₅, SrTa₂O₆, LaLuO₃ and a bismuth borate.", "electronic_dielectric_constant": 4.15, "static_dielectric_constant": 17.9, "mean_born_charges_e": {"Al": 3.05, "Hf": 4.9, "O": -2.39}}, "run_times": ["r²SCAN+rVV10 relaxation, perturbation theory with a field and Allen–Feldman sums in our DFT code, 6 runs (96 to 104 atoms): 543 to 807 s each on 16 vCPUs (AMD EPYC)."]}